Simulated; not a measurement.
{"material": "amorphous Si₉₁B₉ at 2.336 g/cm³", "nominal_atomic_percent": {"B": 9.0, "Si": 91.0}, "how_its_cells_were_made": "Learned potentials (NEPs) cooled 6 melts of about 100 atoms (starting temperature 2300 to 2800 K) at 6 to 340 K/ps, at the stated density. Of several coolings of each, the amorphous one of lowest energy was annealed by the learned potential PET-MAD. The amorphous ones were 6 from NEP89. VASP, in r²SCAN+rVV10 without spin, then relaxed each glass's atoms at 0 K. Springs hindered gas molecules from forming while it was hot. The density is an input. So fast a quench leaves far more dangling bonds than a real film has, and the composition may really crystallise or unmix.", "cell": "Number 3 of 6. One cell's values scatter about the glass's.", "atoms_in_the_cell": {"B": 10, "Si": 93}, "structure": {"method": "A learned potential's quench, last relaxed in r²SCAN+rVV10 by our DFT code.", "cubic_cell_side_angstrom": 12.458, "positions_angstrom": {"B": [[0.43, 6.85, 10.81], [8.81, 12.42, 6.76], [1.42, 10.33, 11.31], [4.19, 11.3, 9.02], [8.65, 7.28, 2.76], [2.64, 11.76, 8.29], [9.39, 6.61, 10.4], [8.64, 6.42, 1.28], [7.24, 11.7, 6.62], [0.6, 5.44, 11.69]], "Si": [[5.73, 4.41, 12.09], [5.95, 4.04, 9.71], [5.91, 8.0, 10.66], [3.11, 6.23, 8.92], [4.81, 11.36, 11.01], [1.56, 1.54, 5.28], [12.44, 10.62, 6.05], [8.17, 1.08, 10.23], [9.29, 4.75, 11.06], [9.88, 8.59, 6.51], [4.08, 3.19, 0.86], [11.83, 1.62, 6.07], [0.84, 7.79, 4.0], [1.54, 6.93, 7.28], [6.84, 11.33, 2.6], [8.21, 10.14, 5.69], [1.86, 9.71, 3.12], [6.84, 0.79, 1.16], [11.7, 2.12, 12.22], [2.97, 2.78, 11.29], [5.89, 11.37, 8.01], [4.98, 12.2, 3.88], [1.86, 8.34, 11.1], [4.08, 0.87, 8.0], [9.71, 3.23, 7.95], [10.82, 12.09, 6.95], [1.3, 1.19, 11.55], [11.71, 1.74, 2.1], [12.34, 6.72, 2.17], [7.9, 4.59, 0.48], [7.92, 7.66, 9.49], [8.67, 9.83, 11.85], [10.28, 3.02, 5.08], [2.73, 2.72, 6.98], [1.52, 1.98, 2.88], [9.98, 8.82, 2.84], [4.78, 2.07, 9.96], [1.55, 5.67, 1.01], [12.26, 10.26, 0.0], [8.94, 10.82, 3.51], [1.06, 3.69, 8.44], [3.75, 5.17, 4.31], [12.22, 5.56, 7.76], [6.9, 7.01, 7.51], [11.26, 6.83, 9.6], [11.57, 0.01, 9.2], [5.88, 5.47, 3.44], [3.22, 9.7, 7.95], [0.81, 9.15, 7.71], [6.44, 8.49, 5.69], [11.32, 8.36, 0.9], [6.34, 9.84, 11.96], [10.45, 5.36, 1.77], [10.16, 3.29, 2.81], [1.92, 0.29, 1.19], [11.43, 8.9, 4.78], [11.04, 8.9, 8.58], [5.15, 5.46, 8.0], [1.27, 11.82, 9.91], [3.01, 10.95, 0.02], [10.71, 12.05, 2.45], [5.0, 1.61, 2.33], [10.2, 11.39, 0.19], [5.94, 9.32, 1.76], [7.52, 6.84, 4.37], [1.96, 4.69, 10.36], [6.65, 6.94, 1.72], [1.98, 11.88, 6.22], [9.41, 7.57, 12.19], [6.44, 3.18, 3.4], [10.28, 0.62, 11.09], [3.58, 9.3, 1.58], [6.45, 2.65, 5.69], [10.42, 4.89, 6.48], [2.58, 4.11, 2.43], [6.16, 0.77, 11.36], [8.61, 1.94, 6.31], [8.17, 3.32, 9.63], [5.17, 6.61, 12.33], [9.03, 9.81, 9.52], [3.26, 10.78, 4.61], [11.36, 4.43, 12.09], [2.68, 7.06, 5.26], [0.39, 11.16, 2.09], [11.78, 2.18, 8.36], [4.57, 4.01, 6.26], [5.65, 0.48, 6.04], [8.13, 2.71, 1.86], [3.78, 8.29, 9.74], [4.11, 8.96, 5.8], [3.05, 7.36, 0.45], [8.11, 11.83, 8.63], [8.81, 6.49, 6.28]]}}, "density": {"method": "It's an input.", "g_per_cm3": 2.34}, "pressure": {"method": "The static pressure at that density, in r²SCAN+rVV10 by our DFT code.", "known_error": "It was within 1.5 GPa of VASP's in 19 films. It depends on the quench, and isn't a prediction of a deposited film's stress.", "gpa": 0.1}, "thermal_conductivity": {"method": "Calculated by the harmonic theory of Allen and Feldman, in r²SCAN+rVV10 without spin, by our plane-wave PAW DFT code. That relaxed the cell's atoms again at its volume, to 0.003 eV/Å, and found its force constants by perturbation theory, at 500 eV and the k-point (¼, ¼, ¼). They were interpolated to 4×4×4 wavevectors. The long-ranged forces of the Born charges are left out in this cell, where the filled and empty levels at that k-point, which may be a defect's, lie within 0.5 eV, and the levels there are smeared by 0.05 eV. A mode's diffusivity sums its couplings to the others by the heat flux, and we gave that sum's delta function a Gaussian's standard deviation of 1.1 meV, which is four spacings of the lower half of the modes. The modes have Bose–Einstein statistics, and the structure is frozen at every temperature. Anharmonicity, the long free paths of sound waves, any electrons' heat and a film's interfaces are left out.", "known_error": "It failed its check, and can read far too low. For 17 films of silicon nitride, silicon and carbon at room temperature, it gave a median 0.7 of the measured value, and 0.4 to 1.0 for eight in ten. It told them apart no better than one constant does. Hydrogenated silicon came out at a third of the measured value, and a bulk diamond-like carbon at under a tenth. Three carbon films read 0.8 to 1.5 at room temperature, and 0.4 to 0.9 at 100 K.", "cautions": ["Some of these results are doubtful; see the notes after them."], "at_300_k_w_per_m_k": 0.796, "along_x_y_and_z_at_300_k_w_per_m_k": [0.946, 0.75, 0.692], "by_temperature_w_per_m_k": {"100 K": 0.466, "150 K": 0.621, "200 K": 0.71, "250 K": 0.763, "300 K": 0.796, "400 K": 0.833, "500 K": 0.851, "600 K": 0.862}, "notes_on_the_results": {"cautions": ["In this cell, halving or doubling the Gaussian changes the value at 300 K by 11%.", "In this cell, halving or doubling the Gaussian changes the value at 100 K by 17%."]}}, "run_times": ["r²SCAN+rVV10 relaxation, perturbation theory and Allen–Feldman sums in our DFT code (103 atoms): 1,337 s on 16 vCPUs (AMD EPYC)."]}